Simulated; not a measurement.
{"formula": "Ti6Ru5Ir", "space_group": "Immm", "property": "optical response and colour of a metal", "method": {"name": "r²SCAN", "program": "dft", "known_error": "In our tests on 21 metals, its reflectance near 633 nm missed the measured one by 4 percentage points in the median, but by 19 to 28 in copper, TiN and AuAl₂, and in an earlier test by 38 in VN."}, "notes": ["The spectrum is that of independent particles, without local fields or spin–orbit coupling. The free electrons' damping isn't calculated, but taken as 0.1 eV. The transitions between bands are smeared by 0.1 eV, and their lifetimes, which would smooth peaks and dips, are left out.", "A reflectance is a flat surface's at normal incidence, and the colour is that of its mirror reflection in daylight. They and ε are means over polarisations. The film is free-standing and has that mean ε, and the sunlight is AM1.5G. The sphere is far smaller than the wavelength, and a value for a range is a mean over photon energy.", "The lowest plasmon is taken as the first energy at which ε₁ rises through zero with an ε₂ under 2, or under 5 if that zero is sharp. The strongest peak of energy loss can lie far higher. Over 8 eV ε₁ often grazes zero, so the plasmon can be many eV wide, and another zero could have counted. Its energy hasn't been tested against measurement."], "values": {"unscreened_plasma_energy_of_free_electrons_eV": 4.14, "least_unscreened_plasma_energy_over_polarisations_eV": 4.05, "polarisation_of_plasmon_and_onset": "none, as they are those of the mean ε", "lowest_plasmon_eV": 11.08, "interband_onset_eV": null, "reflectance_percent": {"450 nm": 63, "550 nm": 57, "633 nm": 59, "650 nm": 58}, "permittivity_at_633_nm": {"ε1": 22, "ε2": 37}, "interband_ε2": {"0.5 eV": 32, "0.75 eV": 30, "1 eV": 22, "1.25 eV": 19, "1.5 eV": 21, "2 eV": 37, "3 eV": 28, "5 eV": 15}, "colour_CIELAB": {"L*": 81, "a*": 2, "b*": -3, "C*": 4}, "sunlight_absorbed_by_an_opaque_piece_percent": 44, "daylight_through_a_10_nm_film_percent": 11, "width_of_hyperbolic_range_eV": 0.0, "absorption_of_a_small_sphere_in_water_um2_per_um3": {"400 to 700 nm": 6.6, "700 to 1350 nm": 3.1}, "mean_interband_ε2_from_800_to_2500_nm": 24}, "structure": {"cell": {"a": 4.341, "b": 6.137, "c": 13.02}, "sites": [["Ti", "4g", 0, 0.2465, 0], ["Ti", "8l", 0, 0.2517, 0.3318], ["Ru", "2b", 0, 0.5, 0.5], ["Ru", "4i", 0, 0, 0.167], ["Ru", "4j", 0.5, 0, 0.3343], ["Ir", "2c", 0.5, 0.5, 0]], "relaxed_in": "r²SCAN", "starting_structure": "a calculated one from the Alexandria database"}, "ground_state": {"method": "r²SCAN", "program": "dft", "energy_above_hull_meV_per_atom": 0, "magnetic_order": "none"}, "notes_on_the_results": {"notes": ["The free electrons' plasma energy is 4.14 eV (4.1 along a, 4.2 along b and 4.0 along c). The mean ε₁ first rises through zero at 0.78 eV, but with an ε₂ of 32 that is too damped to count as a plasmon. The lowest zero that is sharp, or has little loss, is the plasmon at 11.08 eV.", "Up to 8 eV, the mean ε₂ of the transitions between bands has local peaks of 35 at 0.6 eV, 39 at 2.7 eV and 29 at 4.0 eV. It is already over 1 at 0.3 eV, the lowest energy that is looked at, so no onset is given. A clear window, in which it stays under 1 just above the plasmon, is looked for only where the plasmon lies under 5 eV.", "Between 0.5 and 5 eV, a small sphere of it in water absorbs with its most prominent peak at 1.04 eV, where its cross-section for each volume is 3.5 μm² per μm³ and ε is 11 + 23i for the polarisation that absorbs most. By 5 eV that cross-section has risen further, to 29. The sphere's plasmon needs ε₁ near −3.5 and a small ε₂.", "From 3.26 eV to 3.33 eV, ε₁ is negative for one polarisation and positive for another. But to count as hyperbolic it has to be larger in size than ε₂ in both, and no such range is 0.05 eV wide. Within that stretch it comes nearest at 3.29 eV, where ε is 0.08 + 25i along a, −0.25 + 25i along b and 0.25 + 25i along c."]}, "run_times": {"this_property": ["r²SCAN single point with independent-particle optics (12 atoms, 360 k-points, 180-point k-mesh for the optics, 200 bands, k·p interpolation between the k-points): 4.4 min on 4 vCPUs (AMD EPYC)."]}}